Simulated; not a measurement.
{"material": "amorphous Y₀.₇La₀.₃O₁.₀₉N₀.₂₇ on Si", "family": "amorphous insulators on silicon, germanium and other cubic channels", "design": {"channel": "Si", "host": "Y", "guest": "La", "share": 0.3, "nitrogen": 0.2}, "what": "one cell of amorphous Y₀.₇La₀.₃O₁.₀₉N₀.₂₇", "formula": "La12Y29N11O45", "method": "Quenched from the melt with the learned potential PET-MAD, which also gave the vibrations, and relaxed with its cell in r²SCAN (our DFT code). The gap with vibrations is from one snapshot, so its difference from the gap at rest is noisy. A gap is at Γ. It passes over one filled level for every 20 anions, and up to as many empty ones that are spread over fewer than ten atoms. The optical permittivity is from r²SCAN in VASP.", "check_against_measurements": {"summary": "This method failed its check, against internal photoemission from one group on 12 channels and photoemission from seven groups on silicon. Between channels, a change in the insulator's conduction edge over the channel's valence edge was 0.68 eV off (root mean square), where 0.5 was allowed and predicting no change gives 0.70. A change of insulator was 0.69 eV off for electrons, against 0.64, and 0.87 for holes, against 0.92. Without silica, both were about twice as far off as predicting no change. Against internal photoemission, the conduction edges of insulators other than silica lay 0.5 eV too low on silicon, on average, and 0.5 eV too high on germanium. Barriers for holes were 0.7 eV too high on average, and Al₂O₃'s and HfO₂'s on silicon 0.9 to 2.3 eV too high. Nine of the alloy channels weren't compared, SiGe among them. The channel's gap, which the barrier for electrons subtracts, is unchecked, as are the density, the permittivity and the bonds.", "properties": {}}, "caveats": ["By our own rule, a cell is partly crystallised if its cations' strongest Bragg peak is over half a perfect crystal's. Glassy ones have 0.15 to 0.4 of it, and some lie between.", "The hybrid's gaps of these glasses can miss those of real films by about 2 eV either way. Silica's is 9.9 eV against a measured 8.9 (Afanas'ev and Stesmans, 2000)."], "quench_ps": 13.8, "partly_crystallised": false, "density_g_cm3": 5.043, "optical_permittivity_zz": 4.263, "gap_ev": {"r2scan": 2.467, "hse06": 3.197, "dielectric_dependent_pbe0": 3.809, "dielectric_dependent_pbe0_with_vibrations": 3.786}, "cations": {"La": {"anions_around": 5.917, "median_bond_angstrom": 2.485}, "Y": {"anions_around": 5.483, "median_bond_angstrom": 2.281}}, "largest_force_left_ev_angstrom": 0.059, "structure_from_learned_potential": {"lattice_angstrom": [[11.907, 0.0, 0.0], [0.0, 11.907, 0.0], [0.0, 0.0, 11.907]], "sites_fractional": [["O", 0.387, 0.8337, 0.2356], ["La", 0.767, 0.8335, 0.4212], ["La", 0.3587, 0.3919, 0.3062], ["La", 0.5886, 0.4666, 0.4934], ["O", 0.1849, 0.9568, 0.91], ["O", 0.4575, 0.1816, 0.9648], ["O", 0.6773, 0.0041, 0.0612], ["Y", 0.0952, 0.1921, 0.5756], ["O", 0.1398, 0.8294, 0.2676], ["Y", 0.5598, 0.8785, 0.1721], ["N", 0.2155, 0.061, 0.2062], ["Y", 0.0651, 0.0084, 0.3164], ["La", 0.8559, 0.3114, 0.681], ["O", 0.0155, 0.9513, 0.0884], ["O", 0.8226, 0.4611, 0.1433], ["O", 0.4762, 0.1432, 0.723], ["O", 0.5989, 0.5322, 0.0515], ["Y", 0.5696, 0.1543, 0.1085], ["N", 0.8525, 0.7167, 0.0427], ["O", 0.9496, 0.1759, 0.0287], ["O", 0.6839, 0.0021, 0.4894], ["La", 0.0737, 0.7696, 0.4677], ["O", 0.0103, 0.1793, 0.7639], ["Y", 0.6605, 0.4736, 0.8917], ["O", 0.3459, 0.5493, 0.0943], ["Y", 0.7199, 0.6469, 0.1417], ["Y", 0.198, 0.9141, 0.0895], ["N", 0.5157, 0.0483, 0.2497], ["O", 0.0402, 0.4362, 0.9783], ["Y", 0.2067, 0.571, 0.9632], ["O", 0.0854, 0.3638, 0.655], ["O", 0.5589, 0.3811, 0.7725], ["Y", 0.1184, 0.2002, 0.1332], ["N", 0.7197, 0.2188, 0.252], ["Y", 0.1421, 0.4601, 0.5045], ["Y", 0.6005, 0.2155, 0.832], ["Y", 0.4634, 0.6584, 0.9831], ["O", 0.4727, 0.3124, 0.1636], ["N", 0.9138, 0.8242, 0.5509], ["Y", 0.8794, 0.5584, 0.467], ["O", 0.8364, 0.4338, 0.8597], ["O", 0.1047, 0.6452, 0.1197], ["Y", 0.9345, 0.5957, 0.9278], ["Y", 0.6055, 0.135, 0.3848], ["Y", 0.6863, 0.6949, 0.6954], ["Y", 0.3549, 0.9977, 0.3164], ["Y", 0.9818, 0.7737, 0.7239], ["O", 0.774, 0.3955, 0.5034], ["N", 0.681, 0.8703, 0.7296], ["La", 0.0449, 0.4876, 0.2199], ["O", 0.5515, 0.4872, 0.313], ["O", 0.1244, 0.0165, 0.4838], ["O", 0.8978, 0.9211, 0.2903], ["O", 0.22, 0.5474, 0.3367], ["O", 0.395, 0.4578, 0.5757], ["Y", 0.3425, 0.3261, 0.024], ["Y", 0.1196, 0.3271, 0.837], ["Y", 0.6399, 0.3922, 0.1836], ["N", 0.7448, 0.1702, 0.7312], ["O", 0.9151, 0.1832, 0.5307], ["O", 0.9849, 0.1686, 0.2675], ["O", 0.8361, 0.6714, 0.7918], ["O", 0.2167, 0.3488, 0.1696], ["La", 0.5406, 0.9748, 0.6472], ["Y", 0.4077, 0.4976, 0.7535], ["Y", 0.2488, 0.7993, 0.821], ["Y", 0.0218, 0.0486, 0.8995], ["O", 0.4008, 0.0327, 0.495], ["N", 0.9179, 0.926, 0.814], ["O", 0.9254, 0.6624, 0.3189], ["O", 0.7052, 0.637, 0.5195], ["N", 0.9927, 0.4215, 0.3929], ["O", 0.0855, 0.6752, 0.8582], ["O", 0.6771, 0.3018, 0.9968], ["O", 0.2286, 0.2928, 0.467], ["O", 0.2952, 0.7639, 0.0234], ["Y", 0.2714, 0.684, 0.21], ["La", 0.3817, 0.2488, 0.5821], ["La", 0.3296, 0.0836, 0.8498], ["Y", 0.26, 0.9651, 0.6002], ["N", 0.2844, 0.4133, 0.8681], ["O", 0.0333, 0.6038, 0.5559], ["O", 0.3374, 0.6412, 0.8416], ["O", 0.5071, 0.2815, 0.4409], ["N", 0.3713, 0.9181, 0.7443], ["O", 0.5639, 0.6089, 0.8126], ["La", 0.8412, 0.0639, 0.1602], ["La", 0.757, 0.8599, 0.9169], ["O", 0.599, 0.7654, 0.0339], ["La", 0.8369, 0.0159, 0.6496], ["Y", 0.8732, 0.2773, 0.3801], ["Y", 0.9719, 0.779, 0.1753], ["Y", 0.864, 0.3352, 0.0131], ["O", 0.1949, 0.2045, 0.9623], ["O", 0.2385, 0.1322, 0.6761], ["O", 0.1571, 0.8156, 0.6515], ["O", 0.6724, 0.7747, 0.2617]]}, "structure_after_r2scan": {"lattice_angstrom": [[11.913, 0.176, 0.237], [0.176, 12.073, -0.036], [0.237, -0.036, 11.728]], "sites_fractional": [["O", 0.3762, 0.8376, 0.2501], ["La", 0.7749, 0.8298, 0.4233], ["La", 0.3579, 0.3969, 0.3114], ["La", 0.5887, 0.4653, 0.4955], ["O", 0.1844, 0.9577, 0.9073], ["O", 0.4583, 0.1816, 0.9671], ["O", 0.6754, 0.0019, 0.0606], ["Y", 0.1035, 0.1931, 0.5724], ["O", 0.1259, 0.8285, 0.2649], ["Y", 0.5516, 0.8803, 0.1804], ["N", 0.1988, 0.055, 0.2052], ["Y", 0.0492, 0.0035, 0.3303], ["La", 0.864, 0.3126, 0.6815], ["O", 0.0021, 0.9403, 0.0734], ["O", 0.8213, 0.4496, 0.1523], ["O", 0.4831, 0.1387, 0.7237], ["O", 0.599, 0.5326, 0.0544], ["Y", 0.5672, 0.1532, 0.1112], ["N", 0.8472, 0.7076, 0.0421], ["O", 0.9545, 0.1787, 0.0281], ["O", 0.6868, 0.0017, 0.485], ["La", 0.0927, 0.7541, 0.4599], ["O", 0.0154, 0.1808, 0.7628], ["Y", 0.658, 0.4669, 0.8925], ["O", 0.3428, 0.5529, 0.0916], ["Y", 0.7099, 0.6469, 0.1468], ["Y", 0.1857, 0.9122, 0.0898], ["N", 0.5012, 0.0521, 0.2501], ["O", 0.0385, 0.4365, 0.9762], ["Y", 0.2052, 0.571, 0.9596], ["O", 0.0858, 0.3626, 0.6555], ["O", 0.5584, 0.3789, 0.7704], ["Y", 0.1155, 0.2008, 0.1404], ["N", 0.7126, 0.2134, 0.2522], ["Y", 0.1365, 0.4581, 0.5042], ["Y", 0.6017, 0.2151, 0.8307], ["Y", 0.463, 0.6605, 0.9835], ["O", 0.4691, 0.3162, 0.1646], ["N", 0.94, 0.8445, 0.533], ["Y", 0.8778, 0.5546, 0.468], ["O", 0.8364, 0.4381, 0.8579], ["O", 0.1058, 0.6462, 0.1191], ["Y", 0.9338, 0.5943, 0.9167], ["Y", 0.5955, 0.1292, 0.3865], ["Y", 0.6863, 0.6945, 0.7022], ["Y", 0.3369, 0.0065, 0.3228], ["Y", 0.9872, 0.776, 0.7125], ["O", 0.7745, 0.3958, 0.5054], ["N", 0.6863, 0.8693, 0.7285], ["La", 0.0414, 0.4901, 0.215], ["O", 0.5518, 0.4898, 0.3147], ["O", 0.1594, 0.03, 0.4671], ["O", 0.8866, 0.9208, 0.2821], ["O", 0.2146, 0.5584, 0.3436], ["O", 0.397, 0.4599, 0.5755], ["Y", 0.3409, 0.3264, 0.0251], ["Y", 0.1256, 0.3223, 0.8375], ["Y", 0.639, 0.3875, 0.1837], ["N", 0.7558, 0.1776, 0.736], ["O", 0.9266, 0.1799, 0.5245], ["O", 0.9764, 0.1605, 0.2689], ["O", 0.8421, 0.6765, 0.7834], ["O", 0.2139, 0.3495, 0.1749], ["La", 0.5434, 0.969, 0.644], ["Y", 0.4104, 0.498, 0.7539], ["Y", 0.25, 0.7992, 0.8196], ["Y", 0.0202, 0.0465, 0.8948], ["O", 0.4083, 0.0381, 0.4976], ["N", 0.9212, 0.9266, 0.8074], ["O", 0.9203, 0.6599, 0.319], ["O", 0.71, 0.6391, 0.5253], ["N", 0.9943, 0.4166, 0.3911], ["O", 0.0876, 0.6767, 0.8535], ["O", 0.6785, 0.3035, 0.9957], ["O", 0.2373, 0.2967, 0.4662], ["O", 0.2971, 0.7696, 0.0265], ["Y", 0.2687, 0.6874, 0.2086], ["La", 0.3844, 0.2522, 0.5909], ["La", 0.334, 0.0791, 0.8566], ["Y", 0.2652, 0.9673, 0.6037], ["N", 0.2855, 0.4119, 0.8648], ["O", 0.0249, 0.6024, 0.5596], ["O", 0.3376, 0.6412, 0.8429], ["O", 0.5099, 0.2842, 0.4452], ["N", 0.3751, 0.9149, 0.7432], ["O", 0.5644, 0.6054, 0.8156], ["La", 0.8391, 0.0632, 0.1558], ["La", 0.7616, 0.8584, 0.9186], ["O", 0.5933, 0.7648, 0.0409], ["La", 0.8381, 0.0191, 0.6478], ["Y", 0.8699, 0.2767, 0.3788], ["Y", 0.9637, 0.7767, 0.1703], ["Y", 0.8659, 0.3358, 0.0107], ["O", 0.2022, 0.2083, 0.9665], ["O", 0.2404, 0.1342, 0.6836], ["O", 0.1688, 0.8143, 0.6459], ["O", 0.6673, 0.7793, 0.2688]]}, "run_times": ["r²SCAN and HSE06 on the channel's crystal in our DFT code (8 atoms): 26 s on 16 vCPUs (Intel Xeon).", "melt, quench and vibrations of the glass with PET-MAD, 6 runs (97 atoms): 1,737 to 1,925 s each on 4 vCPUs (AMD EPYC).", "r²SCAN relaxation of the glass in our DFT code, 6 runs (97 atoms): 160 to 676 s each on 16 vCPUs (AMD EPYC, Intel Xeon).", "levels of the glass in our DFT code, once with HSE06 and twice with dielectric-dependent PBE0, 6 runs (97 atoms): 251 to 641 s each on 16 vCPUs (AMD EPYC, Intel Xeon).", "melt and quench of the insulator on the channel with PET-MAD, 10 runs (211 atoms): 468 to 2,856 s each on 16 vCPUs (AMD EPYC, Intel Xeon).", "r²SCAN relaxation of the stack in our DFT code, 10 runs (211 atoms): 147 to 330 s each on 16 vCPUs (AMD EPYC, Intel Xeon)."]}